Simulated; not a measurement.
{"formula": "Sr6Y2Ga4O15", "space_group": "C2", "property": "point defect", "of": {"defect": "La on Sr's site", "site": ["Sr", "2b", 0, 0.9406, 0.5]}, "method": {"name": "HSE06 supercell at one k-point, with the atoms held where r²SCAN left them after a search in PBEsol, and corrected for its size", "program": "VASP 6.6.1, with our DFT code for the band gap and the permittivities, and pydefect 0.10.1 for the correction"}, "notes": ["VASP then ran HSE06 on four of the defect's structures and on the perfect cell, with the atoms held. Those are the states that were stable in r²SCAN or might become so, with any other spin that lay lowest in PBEsol but that neither of the two could hold, and the hybrid hasn't tested any other charge. The valence-band top is the perfect cell's highest level, moved by r²SCAN's step from its k-point to the true top, and the gap of 5.2 eV is HSE06's by our DFT code.", "This La has its usual valence at a charge of +1, so at −1 the last electrons may be trapped on the host's atoms beside it. Only the nearest neighbours are listed, so longer bonds may be left out.", "The remaining notes are on the crystal's structure and ground state.", "The gap in r²SCAN is typically 20 to 30% too narrow, by our tests."], "caution": "Some of these results are doubtful; see the notes after them.", "values": {"host_band_gap_eV": 5.23, "stable_charges": null, "transition_levels": [{"charges": "+1/-1", "above_valence_band_eV": null, "below_conduction_band_eV": null}]}, "structure": {"cell": {"a": 17.705, "b": 5.808, "c": 7.825, "beta": 90.61}, "sites": [["Sr", "2a", 0, 0, 0], ["Sr", "2b", 0, 0.9406, 0.5], ["Sr", "4c", 0.1581, 0.5839, 0.97], ["Sr", "4c", 0.1764, 0.562, 0.503], ["Y", "4c", 0.1569, 0.0553, 0.2458], ["Ga", "4c", 0.0124, 0.51, 0.2348], ["Ga", "4c", 0.1898, 0.0695, 0.7585], ["O", "2a", 0, 0.5402, 0], ["O", "4c", 0.0404, 0.2116, 0.2696], ["O", "4c", 0.0738, 0.6372, 0.6862], ["O", "4c", 0.0919, 0.718, 0.2659], ["O", "4c", 0.1356, 0.0378, 0.9558], ["O", "4c", 0.1631, 0.0563, 0.5302], ["O", "4c", 0.2331, 0.3515, 0.2222], ["O", "4c", 0.2378, 0.3517, 0.7705]], "relaxed_in": "r²SCAN", "starting_structure": "a guess, made by putting other elements into another crystal's structure, and relaxing or resizing it with learned potentials"}, "ground_state": {"method": "r²SCAN", "program": "our DFT code", "energy_above_hull_meV_per_atom": 0, "magnetic_order": "none"}, "notes_on_the_results": {"notes": ["Charges from +1 to −1 were calculated, in a supercell of 81 atoms whose images lie 9.7 Å apart. There, at one mean-value k-point, away from Γ, VASP relaxed 14 defect structures with PBEsol, and then, with r²SCAN, the best at each charge that the defect held. A relaxation stops, often at its first step in the second functional, once it is predicted to gain under 4 meV more in the first or 8 meV in the second, and that gain is counted. One that runs out of steps may have up to 50 meV left. The size correction (after Kumagai and Oba) uses a static permittivity of 14 to 26 by axis. Of three sites it is on the one that is lowest at a charge of +1, by 0.27 and 0.38 eV in PBEsol. Its other charges were started only there, and on another site its levels may differ. Of the four sites that Sr has, only three were calculated.", "The study in r²SCAN has these doubts. At a charge of −1, but for the move of the conduction-band bottom to HSE06's, electrons are bound hardly more deeply than in the perfect crystal, if at all, and may lie on the host. So that charge isn't counted. Whether a charge more negative than +1 is stable isn't known, since that turns on an energy that this method can't give. The hybrid ran only on its structures, so a level beside a charge of −1 isn't settled here either.", "As the Fermi level rises through the gap, the defect's charge seems to go from +1 to −1. (+1/−1) isn't settled, and came out 4.50 eV above the valence-band top and 0.73 eV below the conduction-band bottom. It takes more than one electron at once (negative U), and there the charge 0 lies 0.69 eV higher.", "Counting from the valence-band top, the study from r²SCAN's energies, in the same gap, has (+1/−1) at 4.40 eV. Not all of that study's levels are settled.", "At a charge of +1, it has 8 O at 2.38 to 2.91 Å, where Sr had 8 O at 2.50 to 2.97 Å. At a charge of −1, it has 7 O at 2.41 to 2.73 Å, where Sr had 8 O at 2.50 to 2.97 Å (of which 1 O is now 3.31 Å away), and one O atom has moved 1.3 Å off its site.", "At a charge of −1 at least one starting structure didn't settle, or rearranged the whole cell, and is left out. Where La has a partly filled d or f shell, its levels are less sure, since its structures and spins come from semilocal functionals, and a hybrid too can misplace such a shell.", "HSE06 often makes so wide a gap too narrow, by a few tenths of an eV or, in the widest, by over 2 eV, so levels may lie further from one edge or both than is given, and one just inside the true gap may be missed."], "on_the_method": {"known_error": "Twenty donors' levels were 0.13 eV from measured ones on average, but the eight deeper than 0.1 eV were 0.3 off and the worst 1.2."}}, "run_times": {"this_property": ["Our DFT code, r²SCAN single point (27 atoms, 24 k-points): 29 s on 4 vCPUs (AMD EPYC).", "Our DFT code, HSE06 single point with band energies (27 atoms, 15 k-points, bands at 2 k-points): 1.8 min on 16 vCPUs (AMD EPYC).", "Our DFT code, r²SCAN single point with band energies (27 atoms, 50 k-points, bands at 4 k-points): 13 s on 16 vCPUs (AMD EPYC).", "Our DFT code, r²SCAN DFPT Γ-point phonons, permittivity and Born charges with their ground state (27 atoms, 24 k-points, further k-points of its own for the field's response): 2.1 min on 16 vCPUs (AMD EPYC).", "pydefect, finite-size charge corrections, 21 runs: 2 to 3 s each on 4 vCPUs, summing to 52 s.", "Its runs, timed or not, include those on the perfect crystal, and the semilocal search for the defect's structures."]}}